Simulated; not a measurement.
{"material": "amorphous Al₇₅Ge₂₀Zr₅ oxide", "nominal_atomic_percent": {"Al": 28.57, "Ge": 7.62, "O": 61.9, "Zr": 1.9}, "how_its_cells_were_made": "The learned potential PET-MAD-S 1.6 cooled 6 melts of about 98 atoms (starting temperature 3100 to 3600 K) at 68 to 80 K/ps, with its pressure corrected to DFT's, to 45% of their starting temperature, and then to 300 K in a few ps. VASP, in r²SCAN+rVV10 without spin, then relaxed each glass's atoms and volume at 0 K. Springs kept the hot anions from pairing. So fast a quench leaves more disorder than a real glass has, and the composition may really crystallise or unmix.", "cell": "Number 2 of 6. One cell's values scatter about the glass's.", "atoms_in_the_cell": {"Al": 28, "Ge": 7, "O": 60, "Zr": 2}, "structure": {"method": "A learned potential's quench, last relaxed in r²SCAN+rVV10 by our DFT code.", "cubic_cell_side_angstrom": 10.251, "positions_angstrom": {"Al": [[3.07, 8.65, 1.92], [7.83, 3.8, 6.02], [9.16, 0.85, 5.82], [4.01, 7.18, 9.31], [9.55, 7.96, 9.95], [4.2, 1.65, 7.78], [8.68, 8.12, 5.21], [1.39, 1.39, 7.59], [9.39, 5.94, 7.76], [3.1, 3.53, 5.62], [1.14, 2.07, 4.07], [3.85, 0.0, 4.41], [6.72, 6.81, 7.11], [2.37, 5.95, 7.61], [5.83, 10.21, 2.2], [6.06, 1.97, 3.85], [1.46, 9.55, 5.33], [8.0, 7.96, 1.9], [0.45, 5.05, 5.13], [4.22, 8.74, 7.08], [8.88, 2.78, 8.38], [2.76, 4.51, 0.39], [10.23, 5.5, 0.72], [8.97, 0.65, 2.73], [6.42, 9.97, 6.36], [5.49, 6.86, 2.12], [2.2, 6.32, 2.9], [10.24, 7.78, 3.14]], "Ge": [[8.69, 3.17, 0.87], [1.31, 1.98, 1.08], [5.23, 4.56, 7.53], [6.61, 9.45, 9.4], [4.33, 4.31, 3.15], [6.57, 5.85, 9.95], [1.9, 9.63, 9.71]], "O": [[1.63, 8.15, 2.7], [8.03, 9.76, 5.49], [0.13, 1.99, 8.51], [9.45, 4.46, 2.11], [7.28, 0.82, 2.94], [7.63, 6.55, 8.75], [0.52, 0.37, 6.41], [6.05, 0.28, 0.43], [9.0, 4.69, 4.96], [5.22, 6.27, 8.1], [9.5, 4.18, 9.96], [9.22, 9.23, 2.49], [7.78, 2.3, 9.76], [2.97, 5.58, 9.26], [1.73, 2.66, 2.59], [5.86, 8.2, 6.33], [6.53, 5.12, 6.38], [9.71, 1.72, 1.41], [3.17, 9.03, 5.56], [5.33, 2.88, 7.12], [8.3, 2.13, 6.64], [6.32, 8.45, 2.31], [10.21, 6.48, 9.25], [9.68, 7.15, 1.35], [0.28, 9.22, 9.37], [8.38, 7.17, 3.66], [0.79, 5.73, 6.79], [1.85, 3.11, 10.17], [2.96, 8.38, 0.15], [4.38, 3.03, 4.39], [4.13, 9.76, 2.74], [0.69, 6.19, 3.83], [5.12, 6.64, 0.37], [2.53, 0.26, 8.37], [2.78, 2.21, 6.82], [1.67, 5.52, 1.35], [4.84, 0.17, 7.14], [7.09, 3.28, 4.41], [7.33, 10.03, 7.96], [7.27, 6.22, 1.38], [1.9, 0.33, 0.96], [7.17, 3.52, 1.72], [3.79, 7.1, 2.44], [3.52, 4.85, 6.73], [5.51, 0.53, 4.8], [3.02, 7.61, 7.78], [0.12, 8.54, 4.85], [7.92, 8.6, 0.1], [6.01, 4.27, 9.39], [3.01, 5.1, 3.94], [4.31, 2.09, 9.45], [1.33, 3.47, 5.14], [9.76, 1.37, 4.17], [5.73, 5.43, 3.23], [4.19, 4.07, 1.4], [8.72, 4.34, 7.53], [2.18, 0.67, 4.36], [8.49, 7.08, 6.58], [5.13, 8.6, 8.9], [5.19, 1.78, 2.29]], "Zr": [[7.84, 4.91, 3.25], [5.73, 2.45, 0.42]]}}, "density": {"method": "The volume that VASP's r²SCAN+rVV10 gave after the learned potential's quench.", "known_error": "It was 4% from the measured density (root mean square) in 45 oxide glasses and dense films.", "g_per_cm3": 3.71}, "thermal_conductivity": {"method": "Calculated by the harmonic theory of Allen and Feldman, in r²SCAN+rVV10 without spin, by our plane-wave PAW DFT code. That relaxed the cell's atoms again at its volume, to 0.003 eV/Å, and found its force constants by perturbation theory, at 500 eV and Γ. They were interpolated to 4×4×4 wavevectors, with the long-ranged forces of the Born charges. A mode's diffusivity sums its couplings to the others by the heat flux, and we gave that sum's delta function a Gaussian's standard deviation of 1.5 meV, which is four spacings of the lower half of the modes. The modes have Bose–Einstein statistics, and the structure is frozen at every temperature. Anharmonicity, the long free paths of sound waves, any electrons' heat and a film's interfaces are left out.", "known_error": "It usually reads low, and it failed its check on films. For about 55 bulk oxide glasses at room temperature, it gave a median 0.8 of the measured value, and 0.65 to 1.1 for eight in ten. About a quarter of those were measured as diffusivities, which we multiplied by our own heat capacities. For 19 oxide and nitride films the median was 0.8 too, but that range was 0.5 to 1.6, and it predicted the changes between one laboratory's films no better than assuming none. In–Zn and In–Ga–Zn oxides read 0.45 to 0.75, and no oxide of Hf or Zr could be checked. Other temperatures are nearly unchecked, and the cold values can be much lower still, as Si₃N₄'s was at 100 K.", "at_300_k_w_per_m_k": 1.21, "along_x_y_and_z_at_300_k_w_per_m_k": [1.33, 1.15, 1.15], "by_temperature_w_per_m_k": {"100 K": 0.472, "150 K": 0.738, "200 K": 0.944, "250 K": 1.1, "300 K": 1.21, "400 K": 1.36, "500 K": 1.44, "600 K": 1.49}}, "dielectric_response": {"method": "Perturbation theory in r²SCAN+rVV10 by our DFT code, on a shifted 2×2×2 mesh, with the ions' part from the harmonic modes at Γ. One soft mode can dominate that part in a cell.", "known_error": "These weren't themselves checked against measurements. In 356 oxide cells both constants were a median 2% above those of a method in VASP, whose static constant erred by about 25% against measured oxides. That one was 1.6 to 1.8 times too high for five of nine films with much La or Zr, and only 0.4 to 0.6 of the four highest measured constants, those of Nb₂O₅, SrTa₂O₆, LaLuO₃ and a bismuth borate.", "electronic_dielectric_constant": 3.02, "static_dielectric_constant": 9.02, "mean_born_charges_e": {"Al": 2.85, "Ge": 3.27, "O": -1.86, "Zr": 4.53}}, "run_times": ["r²SCAN+rVV10 relaxation, perturbation theory with a field and Allen–Feldman sums in our DFT code (97 atoms): 417 s on 16 vCPUs (AMD EPYC)."]}